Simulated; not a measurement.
{"formula": "V2WMo2", "space_group": "R-3m", "property": "electron–phonon coupling and superconductivity", "method": {"name": "Harmonic phonons and their coupling to the electrons by linear response in PBEsol, with spin–orbit coupling, and then the isotropic Eliashberg equations, with an assumed μ* of 0.13, the conventional value (arXiv:cond-mat/9604124), which we take at the phonons' root mean square energy", "program": "dft", "known_error": "In our tests on 11 heavy superconductors it gave 0.4 to 3.4 times the measured transition temperatures, and typically 0.8 times."}, "notes": ["The mesh of phonons stands for a supercell 13 Å wide. The electrons' smearing of 0.4 eV, with which the phonons were calculated, can hide a weak charge-density wave. For the sums over the Fermi surface, the phonons and their coupling were interpolated onto a much denser mesh.", "A transition temperature of zero means that none was found down to 0.1 K.", "It's in PBEsol since we don't run r²SCAN's linear response with spin–orbit coupling."], "caution": "Some of these results are doubtful; see the notes after them.", "values": {"electron_phonon_coupling_lambda": 0.25, "lambda_by_the_element_that_moves": {"V": 0.1, "W": 0.05, "Mo": 0.1}, "three_lowest_branches_share_of_lambda_percent": 22, "most_strongly_coupled_share_of_the_zone_that_gives_half_of_lambda_percent": 43, "superconducting_temperature_K": 0.0, "superconducting_temperature_at_other_mu_star_K": {"0.10": 0, "0.16": 0}, "superconducting_temperature_anisotropic_K": 0.0, "sommerfeld_coefficient_with_phonon_enhancement_mJ_per_K2_per_mol_of_formula_units": 8.5, "states_of_both_spins_at_fermi_level_per_eV_per_atom": 0.58, "plasma_energy_eV": 6.1, "root_mean_square_fermi_speed_1e6_m_per_s": 0.6, "coupling_weighted_logarithmic_mean_phonon_energy_meV": 24, "coupling_weighted_root_mean_square_phonon_energy_meV": 28, "lambda_times_mean_square_phonon_energy_meV2": 190, "phonon_energy_below_which_half_of_lambda_lies_meV": 28, "highest_phonon_energy_meV": 38}, "structure": {"cell": {"a": 4.346, "c": 13.44}, "sites": [["V", "6c", 0, 0, 0.3979], ["W", "3a", 0, 0, 0], ["Mo", "6c", 0, 0, 0.2002]], "relaxed_in": "r²SCAN", "starting_structure": "a calculated one from the Alexandria database"}, "ground_state": {"method": "r²SCAN", "program": "dft", "energy_above_hull_meV_per_atom": 6, "magnetic_order": "none"}, "notes_on_the_results": {"notes": ["The values aren't for the structure given, but for the one to which it relaxes again in PBEsol without spin–orbit coupling, where its volume is 1.9% smaller.", "With an eighth of the points on the mesh for the Fermi surface, λ comes out 1% lower. The full mesh's density of states is within 3% of the converged one. The phonons' own mesh wasn't refined. The phonons were calculated directly at none of the wavevectors that would double the primitive cell, so an instability there could be missed."]}, "run_times": {"this_property": ["PBEsol single point, 2 runs (5 atoms): 4 s (162 k-points) and 10 s (1,600 k-points) on 4 vCPUs (Intel Xeon).", "PBEsol relaxation (5 atoms, 675 k-points, 7 steps): 10 s on 4 vCPUs (Intel Xeon).", "PBEsol+SOC DFPT electron–phonon coupling with its ground state, Boltzmann resistivity and Eliashberg equations (5 atoms, 675 k-points, 25-point q-mesh, 5,400-point fine k- and q-mesh): 6.2 h on 60 vCPUs (Intel Xeon).", "Together these used 373 vCPU-hours."]}}